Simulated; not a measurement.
{"formula": "Sr5TeSe4", "space_group": "I4/m", "property": "lattice thermal conductivity", "of": {"temperature_K": 600}, "method": {"name": "the phonons' Boltzmann equation with three-phonon, four-phonon and isotope scattering, and wave-like tunnelling between branches, on forces from r²SCAN+rVV10", "program": "The DFT code, phono3py 4.13 and FourPhonon 1.3, with our own scripts for the force constants", "known_error": "In our test of r²SCAN near 300 K on 44 crystals that are bonded in three dimensions, it lay typically 13% above single crystals' measured values and 50% above polycrystals', and one in ten was off by a factor of 2."}, "notes": ["Te and Se are ordered here on sites with like surroundings, over which a real sample may mix them at random. The conductivity is the ordered model's. Scattering by disorder is left out, so the disordered alloy's may be several times lower, above all where it mixes unlike masses.", "The conductivity is a mean over directions, for the perfect lattice as it is at 0 K, whether or not that survives to this temperature.", "The force constants were fitted to the forces in 128 randomly displaced supercells, with Born charges found by perturbation theory with r²SCAN.", "The strongest bonds set the cubic forces' share, which says little of a loosely held atom.", "The carriers' medians are weighted by the heat that each mode carries, and that of the free path needn't be the product of the other two. These medians follow whichever modes still carry the heat, so more scattering can raise them.", "Branches are counted from the lowest at each wavevector.", "The phonons' mesh has 882 wavevectors, and a listed mode's share of the heat is that of all its equivalent wavevectors together. The modes nearest Γ also stand for the longer waves that the mesh misses, so their shares, and those of the lowest frequencies, depend on the mesh. The four-phonon rates are sampled at random, so the lifetime and share of a mode that is scattered mostly that way can be far off.", "Tunnelling between branches is in the conductivity, and is left out of the shares of the heat and of the medians.", "An element's sites are numbered in the order in which the structure lists them.", "Wavevectors q are in the reciprocal axes of the conventional cell.", "The values leave out spin–orbit coupling.", "The remaining notes are on the crystal's structure and ground state.", "The gap in r²SCAN+rVV10 is typically 20 to 30% too narrow, by our tests.", "With spin–orbit coupling a gap in r²SCAN+rVV10 is usually too narrow, so it needn't be nearer the real one than the gap without."], "structure": {"cell": {"a": 10.001, "c": 6.344}, "sites": [["Sr", "2a", 0, 0, 0], ["Sr", "8h", 0.1907, 0.3953, 0], ["Te", "2b", 0, 0, 0.5], ["Se", "8h", 0.1025, 0.6991, 0]], "relaxed_in": "r²SCAN+rVV10", "starting_structure": "a calculated one from the Alexandria database"}, "values": {"conductivity_W_per_m_K": 3.5, "conductivity_by_axis_W_per_m_K": {"a": 3.4, "b": 3.4, "c": 3.7}, "isotopically_pure_conductivity_W_per_m_K": 3.6, "conductivity_in_100_nm_grains_W_per_m_K": 2.7, "conductivity_by_axis_within_one_100_nm_grain_W_per_m_K": {"a": 2.6, "b": 2.6, "c": 2.9}, "frequency_below_which_heat_is_carried_in_100_nm_grains_cm-1": {"50%": 66, "90%": 107}, "percent_of_heat_by_the_lowest_three_branches_in_100_nm_grains": 52, "lattice_thermal_diffusivity_mm2_per_s": 2.7, "isochoric_heat_capacity_MJ_per_m3_K": 1.3, "heat_carriers": {"median_free_path_nm": 16, "median_speed_km_per_s": 2.1, "median_lifetime_ps": 7.2, "percent_of_heat_capacity_that_carries_half_the_heat": 3.8}, "frequency_below_which_heat_is_carried_cm-1": {"50%": 56, "90%": 102}, "percent_of_heat_by_frequency_cm-1": {"0 to 20": 15, "20 to 40": 19, "40 to 60": 20, "60 to 80": 21, "80 to 100": 13, "100 to 120": 7, "over 120": 4}, "percent_of_heat_by_branch": {"1": 33, "2": 16, "3": 13, "4": 5, "5": 4, "6": 4, "7 to 30": 25}, "modes_that_carry_the_most_heat": [{"branch": 1, "at": "q = (1/7, 0, 0)", "equivalent_wavevectors": 4, "frequency_cm-1": 10, "speed_km_per_s": 2.1, "lifetime_ps": 360, "percent_of_heat": 4.8}, {"branch": 1, "at": "q = (1/7, 1/7, 0)", "equivalent_wavevectors": 4, "frequency_cm-1": 14, "speed_km_per_s": 2.1, "lifetime_ps": 200, "percent_of_heat": 2.4}, {"branch": 2, "at": "q = (0, 0, 1/9)", "equivalent_wavevectors": 2, "frequency_cm-1": 12, "speed_km_per_s": 2.1, "lifetime_ps": 260, "percent_of_heat": 2.2}, {"branch": 1, "at": "q = (0, 0, 1/9)", "equivalent_wavevectors": 2, "frequency_cm-1": 12, "speed_km_per_s": 2.1, "lifetime_ps": 260, "percent_of_heat": 2.2}, {"branch": 1, "at": "q = (1/7, 0, 1/9)", "equivalent_wavevectors": 8, "frequency_cm-1": 17, "speed_km_per_s": 2.5, "lifetime_ps": 34, "percent_of_heat": 1.3}, {"branch": 3, "at": "q = (1/7, 0, 1/9)", "equivalent_wavevectors": 8, "frequency_cm-1": 31, "speed_km_per_s": 4.1, "lifetime_ps": 11, "percent_of_heat": 1.2}, {"branch": 3, "at": "q = (1/7, 1/7, 1/9)", "equivalent_wavevectors": 8, "frequency_cm-1": 36, "speed_km_per_s": 4.0, "lifetime_ps": 12, "percent_of_heat": 1.0}, {"branch": 1, "at": "q = (2/7, 0, 0)", "equivalent_wavevectors": 4, "frequency_cm-1": 20, "speed_km_per_s": 2.0, "lifetime_ps": 100, "percent_of_heat": 1.0}], "heat_capacity_weighted_anharmonic_linewidth_percent_of_frequency": 2.3, "that_linewidth_without_four_phonon_scattering_percent": 1.0, "cubic_forces_at_classical_thermal_displacements_percent_of_harmonic": 26, "four_phonon_percent_of_heat_carrying_phonons_scattering": 20, "tunnelling_percent_of_conductivity": 8}, "ground_state": {"method": "r²SCAN+rVV10", "program": "dft", "energy_above_hull_meV_per_atom": 18, "magnetic_order": "none"}, "notes_on_the_results": {"notes": ["The conductivity would be 42% higher without four-phonon scattering, and 1% lower in the relaxation-time approximation. The rise without four-phonon scattering is more than those collisions' share suggests, partly since it rests on modes with little other scattering, which are sampled coarsely.", "Our own correction for the longest sound waves, which phono3py's mesh samples poorly, gives 7% of the conductivity.", "The grains' walls are taken to scatter every phonon. The conductivity in grains includes 0.29 W/(m K) of tunnelling, which was calculated again with the walls' scattering added to the modes' widths. The values by axis within one grain include tunnelling.", "Tunnelling isn't calculated again for the mean values without four-phonon scattering and with one isotope of each element, but is held at 0.28 W/(m K).", "By the fitted force constants, the lowest optical mode at Γ is 66 cm⁻¹, moving the atoms mostly along c, with 48% of its kinetic energy on Te and 44% on Sr (27% on Sr1 and 17% on Sr2); and the lowest mode of the waves that double the cell, at q = (1/2, 1/2, 0), is 44 cm⁻¹, moving the atoms mostly along c, with 43% of its kinetic energy on Sr (26% on Sr1 and 17% on Sr2), 40% on Te and 17% on Se. A mode can be low because its atoms are heavy, so these shares needn't show which atom is held most loosely.", "A separate calculation of its harmonic spectrum, by frozen waves, found no imaginary mode at its own wavevectors."]}, "run_times": {"this_property": ["Drawing of randomly displaced supercells: 1 s on 4 vCPUs (AMD EPYC).", "r²SCAN+rVV10 single point, 128 runs: from 8 s (50 atoms, 4 k-points) to 28 s (50 atoms, 12 k-points) on 16 vCPUs, summing to 34 min.", "r²SCAN+rVV10 single point, 4 runs (30 atoms, 6 k-points): 24 s each on 4 vCPUs (AMD EPYC), summing to 96 s.", "r²SCAN DFPT permittivity and Born charges with their ground state (10 atoms, 45 k-points, further k-points of its own for the field's response): 23 s on 16 vCPUs (AMD EPYC).", "phono3py and FourPhonon, phonon Boltzmann transport with three-phonon scattering and randomly sampled four-phonon processes, after a fit of force constants to given forces (10 atoms, 882 three-phonon q-points): 2.7 min on 16 vCPUs (Intel Xeon).", "Together these used 9.9 vCPU-hours."]}}